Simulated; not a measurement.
{"formula": "C20H16Br2CuN8S2", "space_group": "P-1", "property": "electric field gradients and quadrupole couplings", "method": {"name": "r²SCAN+rVV10", "program": "dft", "known_error": "In our tests on 74 crystals, none a known magnet or with a U, 83 quadrupole couplings lay typically 10% from the measured ones, but small ones can be far off, and in four salts with nearly degenerate d orbitals Fe's Mössbauer splittings were mostly 1.6 to 3 times too large."}, "notes": ["The gradients are for atoms at rest. Vzz is the tensor's principal value of largest size. A coupling is the size of eQVzz/h, for the isotope's tabulated quadrupole moment Q (Stone, IAEA, INDC(NDS)-0833, 2021). A site's number counts its element's sites in the structure's order.", "The gradients are those of the magnetic state, whose order, uneven filling of the orbitals or slight distortion can give a site a gradient or an asymmetry that the structure's symmetry forbids. Where it makes a site's atoms differ, the largest is given. An NQR line leaves out the hyperfine field of that order, which would split it.", "Our tests had no ²H, and no ¹⁴N in a molecule. Where water or a CH₃, NH₃ or NH₄ group turns, a measured coupling is an average, and can be far smaller.", "The remaining notes are on the crystal's structure and ground state.", "r²SCAN binds monovalent Cu in halides too weakly against divalent Cu and the metal, by 0.3 to 0.5 eV for each Cu atom in our tests against measurement. So it makes the real CuCl, CuBr and CuI unstable, and halides with less Cu too stable.", "Without a U, the gap in r²SCAN+rVV10 of a compound with moments on an open d shell can be several times too narrow.", "r²SCAN+rVV10 can choose the wrong magnetic order, or give one to a crystal that really has none."], "caution": "Some of these results are doubtful; see the notes after them.", "values": {"sites": {"Cu": {"Vzz_1e21_V_per_m2": -3.34, "asymmetry": 0.18, "Vzz_axis": "at 88° to its shortest bond (to N)", "isotope": "63Cu", "quadrupole_coupling_size_MHz": 17.8, "highest_NQR_line_MHz": 8.93}, "C1": {"Vzz_1e21_V_per_m2": 1.01, "asymmetry": 0.5}, "C2": {"Vzz_1e21_V_per_m2": -2.92, "asymmetry": 0.26}, "C3": {"Vzz_1e21_V_per_m2": 1.56, "asymmetry": 0.1}, "C4": {"Vzz_1e21_V_per_m2": -2.29, "asymmetry": 0.72}, "C5": {"Vzz_1e21_V_per_m2": -2.06, "asymmetry": 0.87}, "C6": {"Vzz_1e21_V_per_m2": 2.98, "asymmetry": 0.22}, "C7": {"Vzz_1e21_V_per_m2": 2.88, "asymmetry": 0.22}, "C8": {"Vzz_1e21_V_per_m2": 3.16, "asymmetry": 0.04}, "C9": {"Vzz_1e21_V_per_m2": 3.1, "asymmetry": 0.05}, "C10": {"Vzz_1e21_V_per_m2": 3.38, "asymmetry": 0.02}, "N1": {"Vzz_1e21_V_per_m2": 6.64, "asymmetry": 0.19, "isotope": "14N", "quadrupole_coupling_size_MHz": 3.28, "highest_NQR_line_MHz": 2.62}, "N2": {"Vzz_1e21_V_per_m2": 8.7, "asymmetry": 0.91, "isotope": "14N", "quadrupole_coupling_size_MHz": 4.3, "highest_NQR_line_MHz": 4.21}, "N3": {"Vzz_1e21_V_per_m2": -6.53, "asymmetry": 0.63, "isotope": "14N", "quadrupole_coupling_size_MHz": 3.23, "highest_NQR_line_MHz": 2.92}, "N4": {"Vzz_1e21_V_per_m2": -9.02, "asymmetry": 0.72, "isotope": "14N", "quadrupole_coupling_size_MHz": 4.46, "highest_NQR_line_MHz": 4.15}, "H1": {"Vzz_1e21_V_per_m2": 2.64, "asymmetry": 0.03, "isotope": "2H", "quadrupole_coupling_size_MHz": 0.182, "highest_NQR_line_MHz": 0.138}, "H2": {"Vzz_1e21_V_per_m2": 2.75, "asymmetry": 0.05, "isotope": "2H", "quadrupole_coupling_size_MHz": 0.19, "highest_NQR_line_MHz": 0.145}, "H3": {"Vzz_1e21_V_per_m2": 2.66, "asymmetry": 0.05, "isotope": "2H", "quadrupole_coupling_size_MHz": 0.184, "highest_NQR_line_MHz": 0.14}, "H4": {"Vzz_1e21_V_per_m2": 2.86, "asymmetry": 0.07, "isotope": "2H", "quadrupole_coupling_size_MHz": 0.197, "highest_NQR_line_MHz": 0.152}, "H5": {"Vzz_1e21_V_per_m2": 2.89, "asymmetry": 0.05, "isotope": "2H", "quadrupole_coupling_size_MHz": 0.2, "highest_NQR_line_MHz": 0.153}, "H6": {"Vzz_1e21_V_per_m2": 2.81, "asymmetry": 0.06, "isotope": "2H", "quadrupole_coupling_size_MHz": 0.194, "highest_NQR_line_MHz": 0.149}, "H7": {"Vzz_1e21_V_per_m2": 2.86, "asymmetry": 0.04, "isotope": "2H", "quadrupole_coupling_size_MHz": 0.198, "highest_NQR_line_MHz": 0.15}, "H8": {"Vzz_1e21_V_per_m2": 2.78, "asymmetry": 0.05, "isotope": "2H", "quadrupole_coupling_size_MHz": 0.192, "highest_NQR_line_MHz": 0.147}, "S": {"Vzz_1e21_V_per_m2": 18.8, "asymmetry": 0.87, "isotope": "33S", "quadrupole_coupling_size_MHz": 31.6, "highest_NQR_line_MHz": 17.7}, "Br": {"Vzz_1e21_V_per_m2": 29.4, "asymmetry": 0.43, "isotope": "79Br", "quadrupole_coupling_size_MHz": 219, "highest_NQR_line_MHz": 113}}}, "structure": {"cell": {"a": 6.627, "b": 8.34, "c": 11.255, "alpha": 98.4, "beta": 105.22, "gamma": 108.41}, "sites": [["Cu", "1a", 0, 0, 0], ["C", "2i", 0.0242, 0.8028, 0.2008], ["C", "2i", 0.0183, 0.4481, 0.7123], ["C", "2i", 0.0706, 0.6253, 0.692], ["C", "2i", 0.1953, 0.0112, 0.3771], ["C", "2i", 0.2972, 0.1062, 0.51], ["C", "2i", 0.3208, 0.0201, 0.6078], ["C", "2i", 0.373, 0.2887, 0.5405], ["C", "2i", 0.4166, 0.1154, 0.7339], ["C", "2i", 0.4687, 0.383, 0.6666], ["C", "2i", 0.4901, 0.2968, 0.7636], ["N", "2i", 0.066, 0.9537, 0.1695], ["N", "2i", 0.0815, 0.6922, 0.38], ["N", "2i", 0.1041, 0.8331, 0.3295], ["N", "2i", 0.1728, 0.0831, 0.2799], ["H", "2i", 0.0239, 0.3078, 0.2682], ["H", "2i", 0.0263, 0.617, 0.5904], ["H", "2i", 0.2501, 0.7029, 0.7391], ["H", "2i", 0.2651, 0.8794, 0.5844], ["H", "2i", 0.3547, 0.3544, 0.4645], ["H", "2i", 0.4339, 0.0485, 0.8096], ["H", "2i", 0.4387, 0.6289, 0.138], ["H", "2i", 0.4738, 0.4755, 0.309], ["S", "2i", 0.0975, 0.4171, 0.867], ["Br", "2i", 0.366, 0.2284, 0.0636]], "relaxed_in": "r²SCAN+rVV10", "starting_structure": "a measured one from the Crystallography Open Database"}, "ground_state": {"method": "r²SCAN+rVV10", "program": "dft", "energy_above_hull_meV_per_atom": 296, "magnetic_order": "ferromagnetic", "kind_of_order_is_decided_in_this_method": false}, "notes_on_the_results": {"notes": ["By Löwdin's projections, Cu's d orbitals hold 9.42 electrons, and dxy + dx²−y² − (dxz + dyz)/2 − dz² is −0.47, with z along the axis of Vzz. These counts move charge from anions to cations, so they compare only between sites with like neighbours, and to about 0.03 electron. A positive imbalance makes Vzz more positive, but uneven p orbitals, which aren't counted, often outweigh it.", "Where the asymmetry is near 1, Vzz's sign and axis say little.", "The remaining notes are on the crystal's structure and ground state.", "Its volume ends 5% smaller than in the measured structure from which it began. The calculation leaves out thermal and zero-point expansion.", "The magnetic order is undecided, since the lowest states are too close to rank with confidence.", "The gap depends on the order: in r²SCAN+rVV10 and on the same k-points, another state, with opposed spins and no net moment, has a gap that is 0.06 eV wider."]}, "run_times": {"this_property": ["r²SCAN+rVV10 single point with electric field gradients (49 atoms, 90 k-points, spin-polarised): 93 s on 16 vCPUs (AMD EPYC).", "r²SCAN+rVV10 single point (49 atoms, 90 k-points, spin-polarised): 1.9 min on 16 vCPUs (AMD EPYC).", "Together these used 54 vCPU-minutes."]}}